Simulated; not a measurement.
{"formula": "ZnNi2O4", "space_group": "I4_1/amd", "property": "relaxed structure and formation energy", "method": {"name": "r²SCAN+U (U = 2.4 eV on Ni)", "program": "dft", "known_error": "On oxides and halides with a U in our tests, it missed measured formation enthalpies by 0.03 eV per atom and volumes by 1% on average. Its competing phases and elements may have used one too. Put on one zero, their energies agreed within 0.13 meV per atom in nine of ten, but about one magnetic run in fifty ended in another state."}, "notes": ["A learned potential took the relaxation's first steps, and DFT finished it. No distortion of lower symmetry was looked for, except any that an order of spins or orbitals brings, so the crystal may be unstable against one.", "The hull is built from a list of measured and predicted phases of these elements, in the same method. Most of those were relaxed by a learned potential and then loosely by DFT, which in a few left the potential's cell as it was.", "The energies of the metals with a U, and of O₂, F₂ and Cl₂, each have a shift that is fitted to measured formation enthalpies.", "The formation energy is relative to hcp Zn, Ni's fitted energy and O₂'s fitted energy.", "The relaxed crystal is itself among the listed phases, one from the Materials Project.", "In our tests on oxides, the gap in r²SCAN with a U missed measured ones by 0.5 eV on average, and was about as often too wide as too narrow.", "r²SCAN+U can choose the wrong magnetic order, or give one to a crystal that really has none."], "caution": "Some of these results are doubtful; see the notes after them.", "values": {"formation_energy_eV_per_atom": -1.219, "energy_above_hull_meV_per_atom": 0, "band_gap_eV": 0.06, "gap_is_direct": false, "least_direct_gap_eV": 0.46, "density_g_per_cm3": 5.93, "volume_Å3_per_atom": 9.86, "magnetic_order": "ferromagnetic", "kind_of_order_is_decided_in_this_method": false, "net_moment_μB_per_formula_unit": 2.0, "dimensions_of_bonding": 3, "is_polar": false, "nearest_neighbours_Å": {"Ni–O": 1.89, "Zn–O": 1.95}, "neighbours": {"Zn": "4 O at 1.95 Å [ZnO₄ tetrahedron, angles 104 to 112°]", "Ni": "6 O (4 at 1.89 and 2 at 2.10 Å) [NiO₆ octahedron, uneven bonds, angles 84 to 96°]", "O": "3 Ni (2 at 1.89 and 1 at 2.10 Å) and 1 Zn at 1.95 Å"}, "shortest_distances_of_other_pairs_Å": {"Ni–Ni": 2.8, "Zn–Ni": 3.32, "Zn–Zn": 3.56}, "lowest_mixture_of_other_formulas": [{"formula": "Ni7O8", "space_group": "Fm-3m", "share_of_atoms": 0.612, "formation_energy_eV_per_atom": -1.166, "structure_is_from": "our own calculations"}, {"formula": "ZnO", "space_group": "P6_3mc", "share_of_atoms": 0.286, "formation_energy_eV_per_atom": -1.71, "structure_is_from": "the Materials Project"}, {"formula": "O2", "share_of_atoms": 0.102}], "energy_above_that_mixture_meV_per_atom": -17}, "structure": {"origin_choice": 2, "cell": {"a": 5.602, "c": 8.8}, "sites": [["Zn", "4a", 0, 0.75, 0.125], ["Ni", "8d", 0, 0, 0.5], ["O", "16h", 0, 0.0241, 0.2618]], "relaxed_in": "r²SCAN+U (U = 2.4 eV on Ni)", "before_relaxation": {"source": "a calculated one from the Open Quantum Materials Database", "space_group": "I4_1/amd", "origin_choice": 2, "cell": {"a": 5.599, "c": 8.762}, "sites": [["Zn", "4a", 0, 0.75, 0.125], ["Ni", "8d", 0, 0, 0.5], ["O", "16h", 0, 0.0246, 0.2626]]}}, "notes_on_the_results": {"notes": ["Another structure of this formula, one from the Materials Project in space group I4_1/a, lies 3 meV per atom below the crystal, which counts as a tie, and has nearly the same volume.", "The magnetic order is undecided, since the lowest states are too close to rank with confidence.", "Occupations of the d shells' natural orbitals, out of 1 for each spin, with U = 2.4 eV on Ni: Ni, majority 1.00 × 3, 0.99, 0.60 and minority 1.00 × 3, 0.35, 0.23.", "The electrons with a U may settle in several states, and this is the lowest that a search found in this cell.", "The band gap is indirect, from Γ to a point near k = (0.44, 0.43, 0.57). Both edges of the gap belong to the majority spin. The least direct gap within one spin lies at a point near k = (0.4, 0.4, 0.5). Here k is in the reciprocal axes of the conventional cell."]}, "run_times": {"relaxation_and_ground_state": ["The learned potential PET-OMat, first guess at the structure, which DFT may not use (14 atoms): 10 s on 4 vCPUs (AMD EPYC).", "r²SCAN+U single point, 10 runs (14 atoms): from 8 s (200 k-points, light settings) to 17 s (200 k-points, spin-polarised, light settings) on 4 vCPUs (AMD EPYC), summing to 1.7 min.", "r²SCAN+U single point, 10 runs (spin-polarised): from 9 s (14 atoms, 200 k-points, light settings) to 29 s (14 atoms, 9×9×9 k-mesh) on 16 vCPUs, summing to 2.8 min.", "r²SCAN+U search for the lowest filling of the orbitals, 3 runs (14 atoms, 16 k-points, spin-polarised, light settings): 7 to 9 s each on 4 vCPUs (AMD EPYC), summing to 24 s.", "r²SCAN+U relaxation, 3 runs (14 atoms, 7×7×7 k-mesh, spin-polarised): from 17 s to 44 s (both of those: 5 steps) on 16 vCPUs (AMD EPYC), summing to 85 s.", "r²SCAN+U single point with band energies, 4 runs (14 atoms, 9×9×9 k-mesh, spin-polarised): from 11 s (bands at 17 k-points) to 29 s (bands at 156 k-points) on 16 vCPUs (AMD EPYC), summing to 80 s.", "Together these used 97 vCPU-minutes."]}}